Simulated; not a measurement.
{"formula": "Ce2PuBr8", "space_group": "C2/m", "property": "altermagnetism and spin splitting", "method": {"name": "r²SCAN+rVV10", "program": "dft", "known_error": "Its classing of a given order agreed with a second analysis for all 137 antiferromagnets in our tests, so it is as sure as the calculated order and structure."}, "notes": ["These values belong to the calculated collinear order, which may well not be the real one, and another order would have others.", "The values leave out spin–orbit coupling.", "The remaining notes are on the crystal's structure and ground state.", "r²SCAN leaves the 4f electron of trivalent Ce at the Fermi level, which can make an insulator a metal. A partly filled 4f shell has several states in r²SCAN, and a calculation can end in one that is up to 0.1 eV per atom above the lowest.", "A partly filled 5f shell has several states in r²SCAN, and a calculation can end in one that is up to 0.1 eV per atom above the lowest, with another gap and another ranking of the magnetic orders.", "The moments on plutonium are the spins alone, without the orbital moment, which opposes the spin and is usually as large or larger. The real moments on plutonium, and their order, may be quite different, or they may vanish. With five 5f electrons plutonium's real moment is about 1 μB at most, and with six it is zero, so a larger spin here doesn't mean a larger real moment.", "r²SCAN+rVV10 can give a metal moments that are too large, or that the real one lacks, and can choose the wrong order."], "caution": "The crystal's structure or ground state is in some doubt; see the notes after the results.", "structure": {"cell": {"a": 21.812, "b": 4.287, "c": 7.608, "beta": 90.3}, "sites": [["Ce", "4i", 0.3373, 0, 0.665], ["Pu", "2a", 0, 0, 0], ["Br", "4i", 0.1075, 0, 0.5494], ["Br", "4i", 0.1361, 0, 0.0401], ["Br", "4i", 0.2642, 0, 0.307], ["Br", "4i", 0.4832, 0, 0.7426]], "relaxed_in": "r²SCAN+rVV10", "starting_structure": "a calculated one from the Alexandria database"}, "values": {"is_altermagnet": false, "largest_spin_moment_within_a_sphere_μB": 5.22}, "ground_state": {"method": "r²SCAN+rVV10", "program": "dft", "energy_above_hull_meV_per_atom": 15, "magnetic_order": "antiferromagnetic"}, "notes_on_the_results": {"notes": ["In the calculated order, Pu spins are parallel out to 8.73 Å, and opposed in all of the Pu–Pu pairs at 11.11 Å and in none at 11.46 Å. In the calculated order, Ce spins are parallel out to 4.29 Å, and opposed in all of the Ce–Ce pairs at 5.03 Å and in all at 6.73 Å. The real crystal's pattern can be another.", "It isn't an altermagnet, since a translation takes one spin's atoms to the other's, which makes the two spins' bands the same at every k-point. None of the orders that were searched is one.", "The remaining notes are on the crystal's structure and ground state.", "r²SCAN puts the filled 5f levels of plutonium too high and the empty ones too low, which can close a gap. Such salts are usually insulators, so the real crystal may well have a gap.", "Spin–orbit coupling takes the ground state's density of states at the Fermi level from 0.96 to 1.36 per eV per atom. So large a change may come from a sharp peak, and is then unreliable."]}}